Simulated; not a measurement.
{"property": "adsorption energy", "adsorbate": "SiH3", "adsorbate_name": "silyl radical", "adsorbate_formula": "H3Si", "surface": "a free monolayer of MoS₂", "series": ["Adsorption of SiHx on a free monolayer of MoS₂, changing the number of H"], "definition": "The energy of the slab with one adsorbate, less those of the relaxed clean slab and the free adsorbate, so that a negative one means binding. It has no zero-point, thermal or spin–orbit term.", "method": "Plane-wave PAW DFT, with a dipole correction and Gaussian smearing of 0.01 eV, extrapolated to none. r²SCAN+rVV10 relaxed the slabs at a cutoff of 570 eV with a shifted 2×2 mesh. rev-vdW-DF2, RPBE-D3 and HSE06-D3 are self-consistent single points on those structures, at 510 eV. D3 is the dftd3 library's, with zero damping for RPBE and Becke–Johnson damping for HSE06. The free adsorbate is in a box, at Γ. The DFT code's cutoffs are the middle of a smooth edge, and its single points have its search for lower electronic states. Its runs with the adsorbate are spin-polarised, with the total moment held. This state may have a partly filled band, so it and the clean slab also had single points with a shifted 4×4 mesh. Those move its energy in r²SCAN+rVV10 only by 0.00 eV, and the first mesh's values are kept.", "slab": "The sheet has the bulk crystal's lattice, and one atom is held so that it can't drift. Its cell has 32 S and 16 Mo, and one adsorbate on one side, which is 0.72 per nm².", "search": "The learned potential PET-MAD with D3 proposed poses from 80 starts and 48 further moves. DFT took a few steps in 5 trials, and went on to relax 5. The search was for the whole molecule, and didn't look for its reactions, whose products may lie much lower. Starts were put in contact, so a barrier may lie between the gas and a structure here.", "known_errors": "Against 9 measured energies of hydrocarbons, N₂ and CO on graphite or graphene, r²SCAN+rVV10 passed our check. It missed them by 0.01 eV on average (3% of their mean), and changes between like cases by 0.02 eV (7%). The other methods' errors in the energies were 6% in rev-vdW-DF2 and 6% in RPBE-D3. None of those adsorbates had Si, so this case counts as unchecked. In 76 adsorptions of molecules on silicon and, less often, its oxide and nitride, mostly weak ones, the mean differences from our values corrected to CCSD(T) were 8% (0.05 eV) for r²SCAN+rVV10, 10% for rev-vdW-DF2, 12% for ωB97M-V, 15% for RPBE-D3 and 17% for HSE06-D3. In 70 random cases, two searches that were at least as thorough as this one differed by over 0.05 eV in five (by up to 1.2 eV, or about 50%), and in a sixth only one of them found a minimum with the molecule whole. So a lower structure is missed in a few per cent or more. In 25 cases, 1.3 to 2 times the area moved the energy by 0.02 eV on average (1%), and 0.19 at most. In 27 cases on nine crystalline faces, a slab half as thick again moved it by 0.01 eV on average (1%) and 0.08 at most, but on rutile TiO₂(110) the thickness moved it by up to 0.3 eV (12%).", "doubts": ["Some of these results are doubtful; see the notes after them."], "adsorption_energy_eV": {"r²SCAN+rVV10": -0.5, "rev-vdW-DF2": -0.48, "RPBE-D3": -0.46, "HSE06-D3": -0.86}, "agreement": "The 4 functionals agree on the sign. They span 0.40 eV, or 80% of r²SCAN+rVV10's value.", "in_r²SCAN+rVV10": {"geometry": {"about": "A bond here is a distance within 0.4 Å of the sum of two covalent radii, or 0.3 Å with H.", "binding": "Its Si is bonded to 1 S of the surface.", "bonds_to_the_surface": {"adsorbate Si (which had bonds to 3 H) to surface S (which had bonds to 3 Mo)": {"ang": [2.19], "bond_index_ICOBI": [0.81]}}, "height_of_its_lowest_Si_over_the_outermost_S_ang": 2.13, "its_most_changed_bonds_free_and_adsorbed_ang": {"Si–H": [[1.482, 1.476], [1.482, 1.476], [1.482, 1.476]]}, "angles_free_and_adsorbed_deg": {"at its bonded Si": [[111.5, 111.5, 111.5], [112.9, 113.2, 113.2]]}, "largest_move_in_the_slab_but_for_H_ang": {"Mo": 0.12}, "shortest_distance_to_its_periodic_images_ang": 10.23}, "parts_of_the_energy_eV": {"straining_the_slab": 0.25, "straining_the_adsorbate": 0.01, "joining_the_two_in_those_shapes": -0.76}, "rVV10's_term_within_the_whole_eV": -0.2, "bader_charges_e": {"net_on_the_adsorbate's_atoms": 0.77, "at_its_closest_bonds_before_and_after": {"adsorbate Si (which had bonds to 3 H)": [2.07, 2.75], "surface S (which had bonds to 3 Mo)": [-0.66, -1.07]}}, "dipole_of_the_free_adsorbate_debye": 0.02, "shift_of_the_vacuum_level_on_adsorption_eV": -0.6, "moments_muB": {"free_adsorbate": 1.0, "clean_slab": 0.0, "slab_with_the_adsorbate": 1.0, "of_which_on_the_adsorbate_by_hirshfeld": 0.01, "largest_on_an_atom_of_the_slab": {"Mo": 0.36}}, "vibrations": {"about": "Harmonic and unscaled. The slab is fixed but for atoms bonded to the adsorbate (unless 6.5 or more times as heavy as their partner), so some modes are partly the slab's. The zero-point change is with all of it fixed. The adsorbed list has only modes with over 12% of their kinetic energy on the adsorbate. Modes against the surface are rough, and those under 100 cm⁻¹ aren't listed.", "free_per_cm": [2242, 2241, 2203, 932, 931, 718], "adsorbed_per_cm": [2276, 2275, 2247, 921, 915, 853, 581, 564, 476, 198], "change_of_zero_point_energy_on_adsorption_eV": 0.12}, "other_relaxed_structures": [{"binding": "Its Si is near enough to the surface's S for a long or partial bond.", "closest_bonds": ["adsorbate Si (which had bonds to 3 H) to surface S (which had bonds to 3 Mo), 2.80 Å"], "energy_from_the_same_zero_eV": -0.49}], "structure": {"about": "In Å, from the slab's nearest atom, with z along the outward normal.", "cell_ang": [[12.693, 0.0, 0.0], [-6.346, 10.992, 0.0], [0.0, 0.0, 20.0]], "adsorbate": ["Si 0.04 0.02 2.19", "H 0.02 -1.40 2.60", "H -1.18 0.75 2.60", "H 1.29 0.71 2.55"], "nearest_atoms_of_the_slab": ["S 0.00 0.00 0.00", "S 3.22 0.02 0.06", "S 1.62 2.78 0.06", "S -1.56 2.81 0.08", "S -1.57 -2.75 0.05", "S 1.66 -2.76 0.08", "S -3.16 0.02 0.05", "Mo 1.64 0.95 -1.49", "Mo 0.08 -1.92 -1.50", "Mo -1.62 1.03 -1.50"]}}, "orbital_levels_from_the_vacuum_eV": {"about": "A thin slab's edges differ from a thick crystal's, and may be those of either face. An empty level within 1.2 eV of the vacuum is left out.", "r²SCAN+rVV10": {"clean_slab_over_the_whole_zone": {"highest_filled": -6.16, "lowest_empty": -4.4}, "free_adsorbate": {"highest_filled": -5.62, "lowest_empty": -2.9}, "clean_slab_on_the_mesh": {"highest_filled": -6.19, "lowest_empty": -4.34}, "with_the_adsorbate_on_the_mesh": {"highest_filled": -3.91, "lowest_empty": -3.75, "shares_of_those_on_the_adsorbate": [0.02, 0.0]}}, "HSE06": {"clean_slab_over_the_whole_zone": {"highest_filled": -6.38, "lowest_empty": -4.23}, "free_adsorbate": {"highest_filled": -5.98, "lowest_empty": -2.91}, "clean_slab_on_the_mesh": {"highest_filled": -6.44, "lowest_empty": -4.16}, "with_the_adsorbate_on_the_mesh": {"highest_filled": -4.27, "lowest_empty": -3.58, "shares_of_those_on_the_adsorbate": [0.02, 0.0]}}}, "notes_on_the_results": {"doubts": ["With the adsorbate the slab has little or no gap in r²SCAN+rVV10, so the energy may depend more than usual on the cell, the mesh and the functional."]}, "runs_below": "They are those on the slab with its adsorbate, and any that ran out of memory. The references' had like inputs, and are left out with their warnings. The first steps were stopped after six on purpose, which the DFT code can call a failure.", "run_times": ["search for poses with the learned potential PET-MAD-S 1.6.0 and D3 (52 atoms): 242 s on 16 vCPUs (Intel Xeon).", "r²SCAN+rVV10 first steps from several poses in the DFT code (52 atoms): 808 s on 8 vCPUs (AMD EPYC).", "r²SCAN+rVV10 relaxation, 4 runs (52 atoms): 330 to 863 s each on 8 vCPUs (AMD EPYC, Intel Xeon).", "r²SCAN+rVV10 forces at displaced structures, for vibrations, in the DFT code (52 atoms): 1,603 s on 8 vCPUs (AMD EPYC).", "r²SCAN+rVV10 single point, 2 runs (52 atoms): 301 to 666 s each on 8 vCPUs (AMD EPYC).", "rev-vdW-DF2 and RPBE single points (52 atoms): 264 s on 8 vCPUs (AMD EPYC).", "run in the DFT code that needed more memory: 1,297 s on 8 vCPUs (AMD EPYC).", "HSE06 single point (52 atoms): 962 s on 16 vCPUs (AMD EPYC).", "r²SCAN+rVV10 single point (52 atoms): 203 s on 16 vCPUs (AMD EPYC)."]}